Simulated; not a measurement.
{"formula": "NiGa2GeO6", "space_group": "C2/c", "property": "lattice thermal conductivity", "of": {"temperature_K": 300}, "method": {"name": "the phonons' Boltzmann equation with three-phonon, four-phonon and isotope scattering but none by spins, and wave-like tunnelling between branches, on forces from r²SCAN+U", "program": "The DFT code, phono3py 4.13 and FourPhonon 1.3, with our own scripts for the force constants", "known_error": "In our test of r²SCAN near 300 K on 44 crystals that are bonded in three dimensions, it lay typically 13% above single crystals' measured values and 50% above polycrystals', and one in ten was off by a factor of 2. None of those was a metal or a magnet, or held hydrogen."}, "notes": ["The conductivity is a mean over directions, for the perfect lattice as it is at 0 K, whether or not that survives to this temperature.", "The force constants were fitted to the forces in 36 randomly displaced supercells, with Born charges found by perturbation theory with PBEsol+U, on the crystal as relaxed in that, with a U of 6.2 eV on Ni.", "The forces are those of the antiferromagnetic state that was calculated, at 0 K. Heat that the spins carry is left out, and so is their scattering of phonons. That scattering would lower the lattice's part, above all where the spins are disordered. In our test at 300 K, MnF₂, MnO and MnTe, and NiO and Fe₂O₃ with a U, came out at 0.7 to 1.4 times their measured conductivities, but Cr₂O₃ at 3.4 times.", "The strongest bonds set the cubic forces' share, which says little of a loosely held atom.", "The carriers' medians are weighted by the heat that each mode carries, and that of the free path needn't be the product of the other two. These medians follow whichever modes still carry the heat, so more scattering can raise them.", "Branches are counted from the lowest at each wavevector.", "The phonons' mesh has 350 wavevectors, and a listed mode's share of the heat is that of all its equivalent wavevectors together. The modes nearest Γ also stand for the longer waves that the mesh misses, so their shares, and those of the lowest frequencies, depend on the mesh.", "Tunnelling between branches is in the conductivity, and is left out of the shares of the heat and of the medians.", "The crystal is taken as perfectly ordered, and any mixing of its elements on one kind of site, as in a solid solution, would usually lower the conductivity, and greatly if their masses differ widely.", "An element's sites are numbered in the order in which the structure lists them.", "The heat capacity and the diffusivity too are the vibrations' alone.", "Wavevectors q are in the reciprocal axes of the conventional cell.", "The remaining notes are on the crystal's structure and ground state.", "In our tests on oxides of divalent Mn or Ni, the gap in r²SCAN with a U was mostly too narrow, by up to 1.8 eV.", "r²SCAN+U can choose the wrong magnetic order, or give one to a crystal that really has none."], "values": {"conductivity_W_per_m_K": 21, "conductivity_by_axis_W_per_m_K": {"a": 18, "b": 20, "c": 26}, "isotopically_pure_conductivity_W_per_m_K": 22, "conductivity_in_100_nm_grains_W_per_m_K": 9.2, "conductivity_by_axis_within_one_100_nm_grain_W_per_m_K": {"a": 7.1, "b": 8.7, "c": 12}, "frequency_below_which_heat_is_carried_in_100_nm_grains_cm-1": {"50%": 97, "90%": 237}, "percent_of_heat_by_the_lowest_three_branches_in_100_nm_grains": 65, "lattice_thermal_diffusivity_mm2_per_s": 7.3, "isochoric_heat_capacity_MJ_per_m3_K": 2.9, "heat_carriers": {"median_free_path_nm": 160, "median_speed_km_per_s": 3.8, "median_lifetime_ps": 33, "percent_of_heat_capacity_that_carries_half_the_heat": 0.52}, "frequency_below_which_heat_is_carried_cm-1": {"50%": 71, "90%": 169}, "percent_of_heat_by_frequency_cm-1": {"0 to 50": 23, "50 to 75": 32, "75 to 100": 20, "100 to 125": 9, "125 to 150": 3, "150 to 175": 3, "175 to 200": 2, "200 to 225": 2, "225 to 250": 2, "over 250": 4}, "percent_of_heat_by_branch": {"1": 25, "2": 34, "3": 25, "4": 2, "5": 1, "6": 1, "7 to 60": 12}, "modes_that_carry_the_most_heat": [{"branch": 3, "at": "q = (1/5, 0, 0)", "equivalent_wavevectors": 2, "frequency_cm-1": 53, "speed_km_per_s": 7.2, "lifetime_ps": 84, "percent_of_heat": 3.6}, {"branch": 2, "at": "q = (0, 1/5, 0)", "equivalent_wavevectors": 2, "frequency_cm-1": 33, "speed_km_per_s": 4.2, "lifetime_ps": 210, "percent_of_heat": 3.5}, {"branch": 2, "at": "q = (1/5, 1/5, 0)", "equivalent_wavevectors": 4, "frequency_cm-1": 43, "speed_km_per_s": 4.1, "lifetime_ps": 110, "percent_of_heat": 2.9}, {"branch": 3, "at": "q = (0, 1/5, 0)", "equivalent_wavevectors": 2, "frequency_cm-1": 55, "speed_km_per_s": 7.0, "lifetime_ps": 58, "percent_of_heat": 2.7}, {"branch": 2, "at": "q = (0, 0, 1/7)", "equivalent_wavevectors": 2, "frequency_cm-1": 39, "speed_km_per_s": 4.1, "lifetime_ps": 130, "percent_of_heat": 2.6}, {"branch": 3, "at": "q = (0, 1/5, 1/7)", "equivalent_wavevectors": 4, "frequency_cm-1": 90, "speed_km_per_s": 6.9, "lifetime_ps": 30, "percent_of_heat": 2.6}, {"branch": 3, "at": "q = (1/5, 1/5, 0)", "equivalent_wavevectors": 4, "frequency_cm-1": 71, "speed_km_per_s": 6.5, "lifetime_ps": 38, "percent_of_heat": 2.6}, {"branch": 3, "at": "q = (0, 0, 1/7)", "equivalent_wavevectors": 2, "frequency_cm-1": 72, "speed_km_per_s": 7.5, "lifetime_ps": 39, "percent_of_heat": 2.6}], "heat_capacity_weighted_anharmonic_linewidth_percent_of_frequency": 0.92, "cubic_forces_at_classical_thermal_displacements_percent_of_harmonic": 14, "four_phonon_percent_of_heat_carrying_phonons_scattering": 3, "tunnelling_percent_of_conductivity": 2}, "structure": {"cell": {"a": 9.361, "b": 8.756, "c": 5.116, "beta": 98.01}, "sites": [["Ni", "4e", 0, 0.0858, 0.25], ["Ga", "8f", 0.1879, 0.4022, 0.2951], ["Ge", "4e", 0, 0.7361, 0.25], ["O", "8f", 0.106, 0.252, 0.082], ["O", "8f", 0.1136, 0.1006, 0.6285], ["O", "8f", 0.1284, 0.4129, 0.6298]], "relaxed_in": "r²SCAN+U (U = 2.4 eV on Ni)", "starting_structure": "a calculated one from the Alexandria database"}, "ground_state": {"method": "r²SCAN+U", "program": "dft", "energy_above_hull_meV_per_atom": 30, "magnetic_order": "antiferromagnetic"}, "notes_on_the_results": {"notes": ["The conductivity would be 3% higher without four-phonon scattering, and unchanged in the relaxation-time approximation.", "Our own correction for the longest sound waves, which phono3py's mesh samples poorly, gives 18% of the conductivity.", "The grains' walls are taken to scatter every phonon. The conductivity in grains includes 0.39 W/(m K) of tunnelling, which was calculated again with the walls' scattering added to the modes' widths. The values by axis within one grain include tunnelling.", "By the fitted force constants, the lowest optical mode at Γ is 119 cm⁻¹, with 60% of its kinetic energy on Ga, 21% on Ge and 13% on O; and the lowest mode of the waves that double the cell, at the zone-boundary point q = (1, 0, 0), is 80 cm⁻¹, moving the atoms mostly along b, with 32% of its kinetic energy on Ga, 25% on O (10% on O3), 23% on Ge and 19% on Ni. A mode can be low because its atoms are heavy, so these shares needn't show which atom is held most loosely.", "A separate calculation of its harmonic spectrum, by frozen waves, found no imaginary mode at its own wavevectors."]}, "run_times": {"this_property": ["Drawing of randomly displaced supercells: 3 s on 4 vCPUs (AMD EPYC).", "r²SCAN+U single point, 40 runs (spin-polarised): from 30 s (200 atoms, 1 k-point) to 2.0 min (200 atoms, 4 k-points) on 16 vCPUs (AMD EPYC), summing to 41 min.", "PBEsol+U single point (40 atoms, 24 k-points, spin-polarised): 22 s on 4 vCPUs (AMD EPYC).", "PBEsol+U single point (40 atoms, 96 k-points, spin-polarised): 32 s on 16 vCPUs (AMD EPYC).", "PBEsol+U relaxation (40 atoms, 24 k-points, spin-polarised, 5 steps): 18 s on 16 vCPUs (AMD EPYC).", "PBEsol+U single point with band energies, 3 runs (40 atoms, 96 k-points, spin-polarised): from 32 s (bands at 15 k-points) to 54 s (bands at 47 k-points) on 16 vCPUs (AMD EPYC), summing to 2.1 min.", "PBEsol+U DFPT permittivity and Born charges with their ground state (40 atoms, 45 k-points, further k-points of its own for the field's response, spin-polarised): 4.2 min on 16 vCPUs (AMD EPYC).", "phono3py and FourPhonon, phonon Boltzmann transport with three-phonon scattering and randomly sampled four-phonon processes, after a fit of force constants to given forces (20 atoms, 350 three-phonon q-points): 6.2 min on 16 vCPUs (AMD EPYC).", "Together these used 15 vCPU-hours."]}}